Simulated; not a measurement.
{"formula": "Ti3O", "space_group": "P-31c", "property": "dilute substitutional solute", "of": {"solute": "Al"}, "method": {"name": "r²SCAN supercell, relaxed in a fixed cell and corrected for its strain", "program": "dft", "known_error": "In pure non-magnetic metals, plain r²SCAN missed 22 measured heats of solution by 0.13 eV on average and up to 0.5, 32 changes of volume by 0.6 Å³ and up to 3.8, with transition metals' the worst, and 18 bindings with a vacancy by 0.07 eV and up to 0.2, and all three heats at saturation were 0.3 to 0.7 eV too high; no compound was checked."}, "notes": ["One atom of Al took the place of one of Ti or O in a supercell of 64 atoms that repeats every 9.5 Å, and the atoms were relaxed in the fixed cell. Each of three unlike sites was calculated.", "An element's sites are numbered in the order in which the structure lists them.", "The remaining notes are on the crystal's structure and ground state.", "A real form can lie above another if it is made at high pressure or temperature. DFT can also misrank two forms, as r²SCAN puts rutile above anatase, and hcp Co above bcc."], "caution": "The crystal's structure or ground state is in some doubt; see the notes after the results.", "values": {"replaces": "Ti", "heat_of_solution_from_its_element_eV": 0.5, "chemical_potential_of_the_replaced_atom_for_that_heat_from_its_element_eV": -0.14, "heat_of_solution_at_saturation_eV": 1.39, "change_of_volume_Å3_per_solute_atom": -0.8}, "structure": {"cell": {"a": 5.133, "c": 9.467}, "sites": [["Ti", "12i", -0.0066, 0.3273, 0.6174], ["O", "2a", 0, 0, 0.25], ["O", "2c", "1/3", "2/3", 0.25]], "relaxed_in": "r²SCAN", "starting_structure": "a measured one from the Crystallography Open Database"}, "ground_state": {"method": "r²SCAN", "program": "dft", "energy_above_hull_meV_per_atom": 6, "magnetic_order": "none"}, "notes_on_the_results": {"notes": ["Its heat of solution on Ti is 0.50 eV, counted from fcc Al (space group Fm-3m). That is for the growth of the host that favours the solute most, with a chemical potential, counted from the element at 0 K, of −0.14 eV for Ti, in equilibrium with solid Ti₂O (structure by analogy). The heat would be 2.85 eV on O2 and 2.96 eV on O1, in the growth that favours each. So those differences needn't be site preferences. The Al prefers the site of Ti to that of O2 by 2.67 eV where the host is grown poorest in Ti, and the site of Ti to that of O2 by 2.24 eV where it is poorest in O. At saturation the heat on Ti is 1.39 eV, with chemical potentials, counted from the elements at 0 K, of −0.89 eV for Al and −0.14 eV for Ti, in equilibrium with solid Ti₂O (structure by analogy) and solid Ti₆Al₂O (structure by analogy). That heat depends on how stable solid Ti₂O and solid Ti₆Al₂O really are, for which only a predicted structure was used. The higher the heat at saturation, the less dissolves.", "With the Al on Ti, relaxing moves the nearest atoms: 2 O by 0.08 Å outwards. The Al ends 0.17 Å off the site, and as nearest neighbours has 2 O at 2.31 Å and 3 Ti at 2.70 to 2.75 Å. By the cell's stress and the host's bulk modulus, each atom of Al would shrink the crystal by 0.8 Å³, or 6% of a mean atom's volume. This state has no moments, and no run started with one on the solute.", "On O2 the Al would change the volume by +15.3 Å³, ends 1.81 Å off the site, and has 6 Ti at 2.38 to 2.54 Å. On O1 it would change the volume by +14.1 Å³, ends 1.64 Å off the site, and has 6 Ti at 2.36 to 2.58 Å.", "No site between the atoms was calculated. Each cell was relaxed again after the Al had been pushed 0.3 Å off its place, so that no symmetry could hold it. That lowered the cell's energy by 1.12 eV for the lone Al on O2 and 0.80 eV for the lone Al on O1, and the results above are for those forms. A lower form may still have been missed. Zero-point motion and the entropy of vibrations are left out.", "The remaining notes are on the crystal's structure and ground state.", "The crystal lies 6 meV per atom above another structure of this formula, one from our own calculations in space group Cmmm."]}, "run_times": {"this_property": ["Choice of a supercell: 3 s on 16 vCPUs (Intel Xeon).", "r²SCAN single point (16 atoms, 864 k-points): 36 s on 4 vCPUs (Intel Xeon 6975P-C).", "r²SCAN single point, 12 runs: from 15 s (16 atoms, 864 k-points) to 7.2 min (64 atoms, 6×6×6 k-mesh) on 16 vCPUs (AMD EPYC), summing to 37 min.", "r²SCAN relaxation in a fixed cell, 11 runs (64 atoms, 3×3×3 k-mesh): from 77 s (5 steps) to 4.2 min (13 steps) on 16 vCPUs (AMD EPYC), summing to 23 min.", "Together these used 16 vCPU-hours.", "Its runs, timed or not, include those on the perfect crystal, but not any shared ones behind its elements' energies and its competing phases."]}}